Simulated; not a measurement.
{"title": "Cl• breaking the last Si–Si back bond of (*Si)SiCl₃, on Si(111), with one H on each top Si atom", "sort": "a radical's attack on the last back bond", "process": "chemical etching, by neutral molecules or atoms in a vacuum, with no ions, light or solvent", "equation": "(*Si)SiCl₃ + Cl(g) → *Si• + SiCl₄(g)", "notation": "A star marks an atom that is bound to the rest of the solid, a dot a dangling bond, and (g) one molecule or atom in the gas.", "surface": "Si(111), with one H on each top Si atom. In place of one H, a further Si atom with Cl, Cl and Cl was bound to the surface.", "molecules": ["Cl, chlorine atom"], "series": [{"series": "A radical breaks one of a surface atom's bonds (the surface: Si(111), with one H on each top Si atom; the site: 1; the bond: to *Si (a back bond); the atom's end groups: Cl₃; the atom's bonds to the solid: 1; the atom that the radical attacks: the reacting one; the added atom: Si)", "what_changes": "the etchant", "here": "Cl"}, {"series": "A radical breaks one of a surface atom's bonds (the etchant: X; the surface: Si(111), with one H on each top Si atom; the site: 1; the bond: to *Si (a back bond); the atom's end groups: X₃; the atom's bonds to the solid: 1; the atom that the radical attacks: the reacting one; the added atom: Si)", "what_changes": "the halogen X", "here": "Cl"}], "method": {"slab": "The slab was cut from the bulk crystal, with 3 bilayers and an H-capped back. The lowest bilayer and its H are held. For this record DFT relaxed all but the 27 held atoms of the slab's 75 (Si₅₅H₁₇Cl₃), in a periodic cell of 11.53 by 11.53 Å at 120° (1.15 nm²) that is 27.5 Å high.", "dft": "Plane-wave PAW DFT, with a cutoff of 510 eV (around which the plane waves fade out), a 2×2 mesh of k-points shifted from Γ by 0.5 and 0.5 of a step, Gaussian smearing of 0.01 eV and a dipole correction. Each gas is one molecule in a box, at the same cutoff. Structures were converged on r²SCAN+rVV10's own forces, to 0.03 eV/Å unless a doubt says otherwise, by our optimiser, in which a learned potential only chooses the next point. Each energy is then a single point with a search for lower electronic states, magnetic ones included. The values in HSE06-D3(BJ), rev-vdW-DF2 and RPBE are such single points on r²SCAN+rVV10's structures, and not those methods' own minima or saddles. RPBE has no dispersion term, so can put a state that dispersion binds, as it does a large adsorbed molecule, far too high.", "search": "Paths were searched with the potential PET-MAD (PET-MAD-S 1.6, learned from r²SCAN without spin), with D3(BJ) added. From 1 choice of reacting atoms it relaxed 95 poses with the bonds half made, tried to climb from 1 of them to saddles, and drove the bonds from 10 other starts, and found 11 paths, repeats included. 2 of the lowest paths were then tried in DFT. The record gives one that runs downhill from the gas if there is one, and otherwise the lowest, preferring those without side reactions. Each saddle has a negative curvature in DFT, and was followed down on both sides. A lower path, or another reaction altogether, may exist. Any barrier between the gas and the path's start wasn't searched for in DFT. Beside those counts, a second search from 21 new starts, with another learned potential, offered DFT one further path. Paths that begin after some other reaction were refused. The lowest product was also sought by a second search, from new starts.", "zero_point_terms": "They are harmonic, from the vibrations of 9 atoms at and around the reacting bonds, with all the others held.", "warnings": "The optimiser's points go through the program's interface for dynamics, which can warn of a trajectory's energy whenever the search jumps to an unrelated structure. A real change of electronic state at a given structure shows against its single point, and is then listed as a doubt."}, "known_errors": ["For five abstractions of H from silanes and germane by H or Br atoms in the gas, whose measured activation energies are 0.03 to 0.22 eV, r²SCAN+rVV10 and HSE06-D3(BJ) gave no barrier, and CCSD(T) on r²SCAN+rVV10's paths was 67% too low, so all missed our mark. The highest step of one atom's removal didn't predict the measured activation energies of eight whole etches of Si and SiO₂, and missed our mark. Three of those, all by halogens or their atoms, had a stage for which no path to a stable product was found, and the other five were off by 0.8 eV on average (about 80%).", "In a random 44 steps with a whole barrier, a harder search from another seed moved that by a mean 0.04 eV (3%), and lowered no highest saddle by over 0.05 eV, but in two it found only a barrier 0.3 or 0.5 eV (5 or 48%) higher. Of eight with a partial or stray path, it lowered one by 1.05 eV (75% of those barriers' mean). Of 11 with no barrier, it gave a saddle in one. ", "Energies are electronic ones, extrapolated to no smearing, with no zero-point, thermal or entropy terms and no spin–orbit coupling. They hold for this slab and coverage, and the slab's size wasn't varied for this case.", "A radical's barrier depends on the side from which it comes, and even a harder search can miss the best side. "], "doubts": ["Semilocal DFT spreads an unpaired electron too widely, which usually lowers a radical's barriers, and can remove them.", "Spin–orbit coupling is left out. It lowers a free halogen atom more than a bound one, so energies from the gas are too low, slightly for Cl and most for I.", "Some of these results are doubtful; see the notes after them."], "reacting_bonds": {"mechanism_searched": "The radical binds to the reacting Si atom, and the bond parts. An attack on the bond's other atom is another step.", "site_and_mechanism": "directly", "bonds_to_form": ["Si72–Cl76"], "bonds_to_break": ["Si72–Si46"]}, "outcome": "One saddle was found on the path. The step's largest rise is from the path's end to the products apart.", "values": [{"quantity": "barrier, for a part of the step", "definition": "The energy of the saddle less that of the path's start.", "eV": {"r²SCAN+rVV10": 0.01, "HSE06-D3(BJ)": -0.02, "rev-vdW-DF2": 0.0, "RPBE": -0.03}, "agreement": "The slab's 3 methods with dispersion lie on both sides of zero, and span 0.03 eV.", "zero_point_term_to_add_eV": {"r²SCAN+rVV10": 0.0}}, {"quantity": "saddle's energy from the gas, for a part of the step", "definition": "The energy of the saddle less that of the reactants apart. It's negative where the saddle lies below the gas's level.", "eV": {"r²SCAN+rVV10": -0.32, "HSE06-D3(BJ)": -0.2, "rev-vdW-DF2": -0.45, "RPBE": -0.25}, "agreement": "The slab's 3 methods with dispersion agree on the sign, and span 0.25 eV, or 78% of r²SCAN+rVV10's value. RPBE, without dispersion, has the same sign as r²SCAN+rVV10.", "zero_point_term_to_add_eV": {"r²SCAN+rVV10": 0.01}}, {"quantity": "reverse barrier, for a part of the step", "definition": "The energy of the saddle less that of the path's end.", "eV": {"r²SCAN+rVV10": 1.62, "HSE06-D3(BJ)": 1.61, "rev-vdW-DF2": 1.4, "RPBE": 1.62}, "agreement": "The slab's 3 methods with dispersion span 0.22 eV, or 14% of r²SCAN+rVV10's value.", "zero_point_term_to_add_eV": {"r²SCAN+rVV10": -0.02}}, {"quantity": "largest rise", "definition": "Each method's own largest rise from one state to a later one, between the reactants and the products, among the states that it calculated. In r²SCAN+rVV10 it's from the path's end to the products apart.", "eV": {"r²SCAN+rVV10": 0.31, "HSE06-D3(BJ)": 0.5, "rev-vdW-DF2": 0.34, "RPBE": 0.0}, "agreement": "The slab's 3 methods with dispersion span 0.19 eV, or 61% of r²SCAN+rVV10's value.", "zero_point_term_to_add_eV": {"r²SCAN+rVV10": -0.01}}, {"quantity": "adsorption energy", "definition": "The energy of the path's start less that of the reactants apart. It's negative where the gas binds, before it reacts. Only places near the reacting sites were searched.", "eV": {"r²SCAN+rVV10": -0.33, "HSE06-D3(BJ)": -0.18, "rev-vdW-DF2": -0.44, "RPBE": -0.23}, "agreement": "The slab's 3 methods with dispersion agree on the sign, and span 0.26 eV, or 79% of r²SCAN+rVV10's value. RPBE, without dispersion, has the same sign as r²SCAN+rVV10.", "zero_point_term_to_add_eV": {"r²SCAN+rVV10": 0.01}}, {"quantity": "reaction energy", "definition": "The energy of the products apart less that of the reactants apart. It's negative where the step releases energy. The surface after was relaxed from this path's end, and may not be in its lowest form.", "eV": {"r²SCAN+rVV10": -1.63, "HSE06-D3(BJ)": -1.31, "rev-vdW-DF2": -1.5, "RPBE": -2.09}, "agreement": "The slab's 3 methods with dispersion agree on the sign, and span 0.32 eV, or 20% of r²SCAN+rVV10's value. RPBE, without dispersion, has the same sign as r²SCAN+rVV10.", "zero_point_term_to_add_eV": {"r²SCAN+rVV10": 0.02}}, {"quantity": "reaction energy before anything leaves", "definition": "The energy of the path's end less that of the reactants apart.", "eV": {"r²SCAN+rVV10": -1.94, "HSE06-D3(BJ)": -1.8, "rev-vdW-DF2": -1.85, "RPBE": -1.88}, "agreement": "The slab's 3 methods with dispersion agree on the sign, and span 0.14 eV, or 7% of r²SCAN+rVV10's value. RPBE, without dispersion, has the same sign as r²SCAN+rVV10.", "zero_point_term_to_add_eV": {"r²SCAN+rVV10": 0.03}}, {"quantity": "desorption energy of what leaves", "definition": "The energy of the products apart less that of the path's end. It includes the surface's relaxation afterwards, and no barrier to it was searched for.", "eV": {"r²SCAN+rVV10": 0.31, "HSE06-D3(BJ)": 0.5, "rev-vdW-DF2": 0.34, "RPBE": -0.21}, "agreement": "The slab's 3 methods with dispersion agree on the sign, and span 0.19 eV, or 61% of r²SCAN+rVV10's value. RPBE, without dispersion, has the opposite sign to r²SCAN+rVV10.", "zero_point_term_to_add_eV": {"r²SCAN+rVV10": -0.01}}], "notes": ["Where two minima follow each other on the path, the saddle between them wasn't located. They can differ in conformation or in bonding.", "A separate search over sites and conformers found no product of this equation alone that lies more than 0.05 eV below this path's.", "In the potential, 10 of the 11 paths that were found reached the product with no saddle.", "No rate is given, since the barrier or the vibrations that were calculated don't support one.", "HSE06-D3(BJ)'s values are less sure, since the program warned of the path's start, the saddle and intermediate 1 (gap may close, dispersion reference change)."], "states": {"about": "All of these are r²SCAN+rVV10's, unless a key names another method. An atom's number is its place in the cell, and a bonded neighbour is any atom within about 1.3 times the sum of the covalent radii, which at a saddle can be a mere contact. Energies count from the surface before the step, with any arriving gas far away. An imaginary wavenumber is from DFT's curvature along a direction that the optimiser's model gave, so its size is a lower limit. Bader's charges are left out where their basins were doubtful, and on a slab with covalent bonds between like atoms, where their signs can mislead. Löwdin's are on another scale, and are too positive by the electrons that their orbitals miss, as their mean shows. Atoms' moments are Hirshfeld's. A slab's gap and edges are those of the whole thin slab at its k-points, surface states and underside included, so they aren't the material's own. Those points omit Γ, so they can overstate even the slab's gap, and serve only to compare states. Where a molecule has no bound empty level, its LUMO is a state of its box. The dipole is the whole cell's, and is positive where its positive end is on top.", "in_order": [{"state": "the surface before the step", "is": "a minimum", "lengths_Å": {"Si72–Si46": 2.34}, "bonded_neighbours_Å": {"Si46": "Si72 2.34, Si43 2.35, Si45 2.35, Si37 2.35", "Si72": "Cl75 2.05, Cl73 2.05, Cl74 2.05, Si46 2.34"}, "loewdin_charges_e": {"Si46": -0.01, "Si72": 0.92, "mean of all atoms": 0.04}, "gap_eV": {"r²SCAN+rVV10": 1.42, "HSE06-D3(BJ)": 1.85}, "band_edges_from_the_vacuum_eV": {"r²SCAN+rVV10": {"highest_filled": -5.36, "lowest_empty": -3.93}, "HSE06-D3(BJ)": {"highest_filled": -5.62, "lowest_empty": -3.77}}, "dipole_e_Å": -0.2}, {"state": "the arriving gas", "is": "an atom of Cl", "bonded_neighbours_Å": {"Cl76": "none"}, "loewdin_charges_e": {"Cl76": 0.01, "mean of all atoms": 0.01}, "moments_muB": {"molecule": 1.0, "Cl76": 1.0}}, {"state": "the path's start", "is": "a minimum", "energy_eV": -0.33, "lengths_Å": {"Si72–Cl76": 3.68, "Si72–Si46": 2.34}, "bonded_neighbours_Å": {"Si46": "Si72 2.34, Si45 2.35, Si43 2.35, Si37 2.35", "Si72": "Cl73 2.04, Cl75 2.04, Cl74 2.05, Si46 2.34", "Cl76": "none"}, "loewdin_charges_e": {"Si46": -0.01, "Si72": 0.92, "Cl76": -0.24, "mean of all atoms": 0.04}, "moments_muB": {"cell": 1.0, "Cl76": 0.72}, "gap_eV": {"r²SCAN+rVV10": 0.01, "HSE06-D3(BJ)": 0.02}, "dipole_e_Å": -0.98}, {"state": "the saddle", "is": "a saddle", "energy_eV": -0.32, "lengths_Å": {"Si72–Cl76": 4.03, "Si72–Si46": 2.34}, "angles_deg": {"Si46–Si72–Cl76": 145}, "imaginary_wavenumber_per_cm": 17, "bonded_neighbours_Å": {"Si46": "Si72 2.34, Si43 2.35, Si45 2.35, Si37 2.35", "Si72": "Cl73 2.04, Cl75 2.04, Cl74 2.05, Si46 2.34", "Cl76": "none"}, "loewdin_charges_e": {"Si46": -0.01, "Si72": 0.92, "Cl76": -0.24, "mean of all atoms": 0.04}, "moments_muB": {"cell": 1.0, "Cl76": 0.73}, "gap_eV": {"r²SCAN+rVV10": 0.02, "HSE06-D3(BJ)": 0.03}, "dipole_e_Å": -0.94}, {"state": "intermediate 1", "is": "a minimum", "energy_eV": -1.51, "lengths_Å": {"Si72–Cl76": 4.21, "Si72–Si46": 2.35}, "bonded_neighbours_Å": {"Si46": "Si72 2.35, Si43 2.35, Si37 2.36, Si45 2.36", "Si72": "Cl74 2.04, Cl73 2.04, Cl75 2.05, Si46 2.35", "Cl76": "Si52 2.16"}, "loewdin_charges_e": {"Si46": -0.01, "Si72": 0.92, "Cl76": -0.29, "mean of all atoms": 0.04}, "moments_muB": {"cell": 1.0, "Si42": 0.36, "Si52": 0.12}, "gap_eV": {"r²SCAN+rVV10": 0.33, "HSE06-D3(BJ)": 0.64}, "dipole_e_Å": -0.35, "other_bonds_since_the_reactants": "Si52–Cl76 formed"}, {"state": "the path's end", "is": "a minimum", "energy_eV": -1.94, "lengths_Å": {"Si72–Cl76": 2.02, "Si72–Si46": 4.2}, "bonded_neighbours_Å": {"Si46": "Si37 2.33, Si45 2.33, Si43 2.33", "Si72": "Cl76 2.02, Cl74 2.02, Cl73 2.02, Cl75 2.02", "Cl76": "Si72 2.02"}, "loewdin_charges_e": {"Si46": 0.02, "Si72": 1.17, "Cl76": -0.2, "mean of all atoms": 0.04}, "moments_muB": {"cell": -1.0, "Si46": -0.56}, "gap_eV": {"r²SCAN+rVV10": 1.12, "HSE06-D3(BJ)": 1.51}, "dipole_e_Å": 0.04}, {"state": "the surface after the step", "is": "a minimum", "bonded_neighbours_Å": {"Si46": "Si37 2.33, Si45 2.33, Si43 2.33"}, "loewdin_charges_e": {"Si46": 0.03, "mean of all atoms": 0.04}, "moments_muB": {"cell": -1.0, "Si46": -0.59}, "gap_eV": {"r²SCAN+rVV10": 1.12, "HSE06-D3(BJ)": 1.51}, "band_edges_from_the_vacuum_eV": {"r²SCAN+rVV10": {"highest_filled": -5.05, "lowest_empty": -3.93}, "HSE06-D3(BJ)": {"highest_filled": -5.28, "lowest_empty": -3.77}}, "dipole_e_Å": 0.0}, {"state": "the leaving gas", "is": "a molecule of SiCl₄", "lengths_Å": {"Si72–Cl76": 2.02}, "bonded_neighbours_Å": {"Si72": "Cl73 2.02, Cl76 2.02, Cl75 2.02, Cl74 2.02", "Cl76": "Si72 2.02"}, "loewdin_charges_e": {"Si72": 1.19, "Cl76": -0.2, "mean of all atoms": 0.08}, "homo_lumo_gap_eV": {"r²SCAN+rVV10": 7.08, "HSE06-D3(BJ)": 7.89}}]}, "structures": {"about": "Positions in Å of the reacting groups and the atoms that hold them, with the vacuum along +z. The minima and saddles are r²SCAN+rVV10's. The slab is periodic in its plane, so two bonded atoms may be printed a cell apart.", "the path's start": "Si37 5.78 5.55 13.80; Si43 1.92 5.55 13.80; Si45 3.85 2.21 13.80; Si46 3.85 4.44 14.56; Si72 3.85 4.46 16.90; Cl73 3.85 6.37 17.59; Cl74 2.17 3.51 17.59; Cl75 5.48 3.49 17.66; Cl76 2.81 4.31 20.43", "the saddle": "Si37 5.78 5.55 13.79; Si43 1.92 5.55 13.80; Si45 3.85 2.21 13.80; Si46 3.85 4.44 14.55; Si72 3.85 4.44 16.89; Cl73 3.78 6.33 17.64; Cl74 2.20 3.42 17.55; Cl75 5.50 3.51 17.66; Cl76 1.55 4.62 20.19", "the path's end": "Si37 5.77 5.55 13.78; Si43 1.92 5.55 13.78; Si45 3.85 2.21 13.78; Si46 3.84 4.44 14.47; Si72 3.85 4.43 18.66; Cl73 3.84 6.34 18.00; Cl74 2.19 3.48 18.01; Cl75 5.49 3.48 17.97; Cl76 3.87 4.42 20.68"}, "notes_on_the_results": {"doubts": ["Si72–Si46 parted between intermediate 1 and the path's end, where no saddle was located, so the saddles given are those of other parts of the step.", "Another proposed path, which might be lower, came to nothing in DFT. The path has a hump, at which no saddle was found.", "One of the potential's lowest adsorbed complexes reacted as DFT relaxed it, by this step or another, so there may be a way with no barrier.", "At the saddle none of the step's own bonds is clearly forming or breaking: each is either well beyond a bond's length or little changed by the unstable mode, in which Cl76 moves most. So it's either a very loose saddle or that of another motion on the way, such as a group's turning. Values that rest on it are this path's, and a better path may lie lower.", "The single point of intermediate 1 has a force of 0.46 eV/Å, where the run that made its structure had 0.03.", "The program warned of the electronic state or energy of intermediate 1 (changed spin)."]}, "run_times": ["relaxations with the learned potential PET-MAD and D3(BJ) (75 atoms): 45 s on 8 vCPUs (AMD EPYC).", "r²SCAN+rVV10 relaxation, with the learned potential PET-MAD choosing the steps, 11 runs (71 to 76 atoms): 24 to 513 s each on 16 vCPUs (AMD EPYC, Intel Xeon).", "r²SCAN+rVV10 single point, with a search for lower electronic states, 15 runs (71 to 76 atoms): 38 to 202 s each on 16 vCPUs (AMD EPYC).", "search for the step's paths with the learned potential PET-MAD and D3(BJ) (76 atoms): 210 s on 16 vCPUs (Intel Xeon).", "starts for a second search with the learned potential PET-MAD and D3(BJ) (76 atoms): 58 s on 8 vCPUs (Intel Xeon).", "searches for saddles and their ends with a learned potential, and not DFT (76 atoms): 102 s on one shared H100.", "single points on a second search's paths with the learned potential PET-MAD and D3(BJ) (76 atoms): 41 s on 4 vCPUs (AMD EPYC).", "r²SCAN+rVV10 relaxation of a molecule in the DFT code, with the learned potential PET-MAD choosing the steps, 3 runs (1 to 5 atoms): 20 to 75 s each on 8 vCPUs (AMD EPYC).", "r²SCAN+rVV10 single point of a molecule in the DFT code, with a search for lower electronic states, 3 runs (1 to 5 atoms): 21 to 127 s each on 8 vCPUs (AMD EPYC).", "r²SCAN+rVV10 search for saddles and their ends in the DFT code, with the learned potential PET-MAD choosing the steps (76 atoms): 20,146 s on 16 vCPUs (AMD EPYC).", "search for the lowest product with the learned potential PET-MAD and D3(BJ) (76 atoms): 88 s on 16 vCPUs (AMD EPYC).", "first guesses at the step's saddles with the learned potential PET-MAD and D3(BJ) (76 atoms): 82 s on 16 vCPUs (Intel Xeon).", "relaxations with a learned potential, and not DFT (71 atoms): 5 s on one shared H100.", "checks of the proposed structures with the learned potential PET-MAD and D3(BJ) (76 atoms): 22 s on 8 vCPUs (AMD EPYC).", "rev-vdW-DF2 single point of a molecule in the DFT code, with a search for lower electronic states, 2 runs (1 to 5 atoms): 12 to 102 s each on 8 vCPUs (AMD EPYC).", "RPBE single point of a molecule in the DFT code, with a search for lower electronic states, 2 runs (1 to 5 atoms): 7 to 35 s each on 8 vCPUs (AMD EPYC).", "HSE06-D3(BJ) single point of a molecule in the DFT code, with a search for lower electronic states, 2 runs (1 to 5 atoms): 13 to 33 s each on 8 vCPUs (AMD EPYC).", "rev-vdW-DF2 single point, with a search for lower electronic states (75 atoms): 49 s on 16 vCPUs (AMD EPYC).", "RPBE single point, with a search for lower electronic states (75 atoms): 39 s on 16 vCPUs (AMD EPYC).", "HSE06-D3(BJ) single point, with a search for lower electronic states (75 atoms): 14 s on one H200.", "rev-vdW-DF2 single points on 5 structures in the DFT code, with a search for lower electronic states (76 atoms): 430 s on 16 vCPUs (AMD EPYC).", "RPBE single points on 5 structures in the DFT code, with a search for lower electronic states (76 atoms): 464 s on 16 vCPUs (AMD EPYC).", "HSE06-D3(BJ) single points on 5 structures in the DFT code, with a search for lower electronic states (76 atoms): 100 s on one H200.", "r²SCAN+rVV10 force constants by finite differences in the DFT code, 6 runs (71 to 76 atoms): 411 to 1,205 s each on 16 vCPUs (AMD EPYC).", "r²SCAN+rVV10 force constants by finite differences in the DFT code, 2 runs (1 to 5 atoms): 55 to 80 s each on 8 vCPUs (AMD EPYC)."]}